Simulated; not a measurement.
{"material": "amorphous SiO₂/largely crystalline HfO₂ with an oxide layer of 75% Ti and 25% Ho", "family": "dipole layers between amorphous silica and largely crystalline hafnia", "design": {"dopant": "Ho", "codopant": "Ti", "share": 75}, "added_cations_1e14_per_cm2": {"Ho": 1.81, "Ti": 5.44}, "method": "Learned potentials made this structure. NEP89 quenched the two films, and PET-MAD relaxed them, and then, with every mass set to 25 u, melted the middle of the stack at 5000 K, held it at 3200 K for 4.5 ps, cooled it to 1400 K in 9 ps and then to 100 K, and relaxed it. r²SCAN in our DFT code at 500 eV (PAW, Γ point, dipole correction) then relaxed it for up to 12 steps, towards 0.12 eV/Å. Atoms tagged 0 stayed where the potentials put them, and those tagged 2 moved as one body. The undoped stacks' and crystalline oxides' values were calculated beforehand in our DFT code, with the same PAW files. A threshold shift is the vacuum step of a blank, which is the same stack with a layer of HfO₂, less this stack's. The learned potential is poor for open 4f shells, so it melted Y in place of Ho, and only the DFT relaxation tells the two apart. There Ho is trivalent, with its 4f electrons held in the core, so their levels are left out of the gap.", "check_against_measurements": "This method missed its check: for six elements, differences between mean shifts were 0.32 V off, where 0.25 was allowed and predicting no change gives 0.44. That supports a large change's direction, and not its size. The other quantities are unchecked. No measured shift was compared for Ho. Measured with Ti alone, in other stacks: about +0.25 V for 1 nm of its oxide (Maeng et al., Applied Physics Letters 96, 082905, 2010).", "limits": "There is no silicon channel, gate metal or fixed charge, and the layer was put at the interface by hand. The potentials have no explicit long-range electrostatics. PET-MAD's energies favour large dipoles more than r²SCAN's do, so it probably exaggerates differences between layers. The slab's free faces can set its gap. The melt's height is fixed by an assumed volume for each oxide, which the added thickness mostly repeats.", "note": "This is one small glass. Its step scatters from glass to glass by 0.6 to 1.2 V, depending on the layer, so only the mean of many is a prediction. A state's shares are as our DFT code divides it among the atoms, and another division would give other shares.", "caution": "Some of these results are doubtful; see the notes after them.", "zero_of_the_shifts": "The blank only adds HfO₂ to HfO₂, which should shift nothing, yet its vacuum step lies 0.26 ± 0.05 V from that of the stack with no layer, for an unknown cause. So the zero of these shifts is unsure by about that much, and those from the blank were mostly more negative than the measured ones. This layer's mean shift is negative from the blank and positive from the stack with no layer, so the calculation doesn't show which way it moves a threshold.", "threshold_shift_of_all_cells_V": {"mean": -0.212, "standard_error": 0.063, "cells": 127, "mean_from_the_stack_with_no_layer": 0.057}, "r2SCAN": {"vacuum_step_hafnia_less_silica_eV": -1.637, "slab_gap_eV": 3.11, "highest_filled_state_shares": {"O": 0.95, "Si": 0.01, "Hf": 0.02, "Ti": 0.02, "Ho": 0.0}, "lowest_empty_state_shares": {"O": 0.22, "Si": 0.01, "Hf": 0.02, "Ti": 0.74, "Ho": 0.01}, "threshold_shift_V": -0.29, "largest_force_left_eV_per_angstrom": 0.107, "dopants": {"Ho": {"effective_coordination_number": 6.07, "oxygen_bond_angstrom": 2.277, "share_of_its_oxygens_on_Si": 0.57, "share_of_its_oxygens_on_Hf": 0.36}, "Ti": {"effective_coordination_number": 4.39, "oxygen_bond_angstrom": 1.867, "share_of_its_oxygens_on_Si": 0.5, "share_of_its_oxygens_on_Hf": 0.36}}, "Si_O_Si_bridges": 40, "oxygens_on_one_Si": 16, "O_O_bonds": 0}, "structure_from_the_learned_potentials": {"cell_angstrom": [10.5, 10.5, 29.0], "elements": "O O O O Si O O Si Si Si O O Si O O O O Si Si O O O O O Si Si O Si O O O O O Si Si Si O Si Si Si Si O O O O O O Si O O O O O O O O O O Si Si Si O O Si O O Si O O O Si O O O O O Hf O O Hf O O O O Hf O O O O O O O Hf O Hf O Hf O O Hf O O Hf Hf Hf Hf O Hf Hf O O Hf O O Hf O O O O O O Hf Hf O Hf O O O O O Hf Hf Hf O O Hf O Hf O O Hf O O O O Ti O Ti O Ho O Ti O Ti O O O O O Ti O Ho O O O Ti O", "tags": "10110100000110001001000101100101011111111000110110010101111011101001000121111222212212211111221112221112111221121212212121112112121222221221122211111111111111111111111", "positions_angstrom": [[2.648, 9.034, 9.682], [8.428, 9.501, 7.447], [1.231, 2.424, 9.626], [1.065, 3.466, 13.767], [6.46, 1.243, 5.97], [8.392, 6.422, 10.95], [7.334, 5.438, 5.687], [0.918, 10.482, 6.484], [5.293, 10.36, 8.215], [8.407, 6.592, 6.146], [3.147, 2.494, 6.053], [8.333, 3.925, 10.396], [8.226, 8.0, 11.249], [2.041, 4.934, 6.023], [6.105, 4.55, 7.937], [6.341, 0.931, 7.563], [5.276, 0.01, 9.791], [0.314, 2.493, 8.297], [7.405, 8.448, 8.142], [4.448, 8.181, 11.474], [0.814, 1.424, 7.207], [8.409, 8.034, 5.315], [5.873, 8.886, 7.754], [4.758, 5.065, 10.329], [0.693, 5.272, 6.891], [2.991, 6.045, 14.4], [5.132, 1.242, 11.95], [3.574, 0.929, 6.098], [9.287, 2.164, 8.69], [5.111, 2.648, 9.615], [3.861, 0.274, 7.574], [3.977, 5.901, 12.972], [2.281, 0.068, 5.586], [1.088, 9.227, 9.277], [2.22, 2.796, 12.852], [9.183, 5.063, 11.164], [6.811, 9.48, 14.585], [1.0, 6.429, 9.698], [8.632, 2.357, 10.175], [6.674, 0.363, 15.47], [2.97, 8.05, 10.949], [7.872, 6.982, 7.638], [10.147, 10.115, 5.536], [5.003, 0.852, 5.3], [9.568, 8.599, 12.052], [0.276, 7.894, 9.744], [0.218, 3.897, 7.556], [5.713, 1.408, 10.454], [1.702, 1.486, 12.052], [9.927, 5.966, 6.12], [1.153, 6.205, 8.119], [9.586, 6.908, 14.032], [7.592, 0.254, 5.31], [1.928, 8.426, 12.161], [3.555, 4.084, 8.064], [7.316, 1.498, 10.439], [2.445, 6.565, 10.432], [5.464, 3.87, 12.61], [0.703, 1.406, 10.798], [6.264, 4.364, 6.305], [4.278, 4.724, 11.857], [9.738, 1.894, 11.274], [0.145, 5.287, 10.454], [4.898, 4.13, 8.977], [0.514, 10.467, 10.12], [6.743, 2.852, 5.855], [3.355, 4.049, 6.438], [2.931, 3.807, 11.805], [0.94, 9.397, 7.688], [4.732, 4.597, 5.75], [8.635, 9.6, 5.837], [7.696, 8.579, 9.79], [4.408, 9.57, 21.884], [7.819, 0.856, 20.042], [8.528, 9.616, 18.327], [5.767, 4.354, 20.001], [9.762, 4.41, 18.09], [7.177, 0.823, 23.644], [1.879, 9.568, 21.678], [0.637, 2.57, 23.266], [7.176, 7.826, 23.656], [8.295, 6.088, 17.961], [7.176, 4.319, 23.65], [4.733, 4.324, 23.693], [4.13, 0.829, 17.806], [4.733, 7.818, 23.695], [4.412, 2.572, 21.879], [8.324, 7.707, 19.991], [8.443, 2.71, 18.058], [8.368, 4.37, 19.98], [3.04, 4.286, 20.04], [2.923, 9.461, 17.906], [5.882, 2.57, 23.273], [9.655, 9.569, 21.887], [4.403, 4.271, 18.505], [3.354, 6.129, 18.242], [7.086, 2.689, 19.564], [4.735, 0.822, 23.695], [7.128, 6.079, 21.695], [5.88, 9.57, 23.276], [0.555, 4.37, 19.687], [3.017, 7.912, 20.057], [9.434, 0.924, 17.638], [0.631, 6.07, 23.269], [1.636, 2.561, 19.489], [1.601, 9.652, 19.512], [0.401, 0.82, 19.392], [3.294, 7.82, 22.164], [5.876, 6.071, 23.276], [0.383, 6.182, 17.937], [3.032, 2.814, 17.892], [8.541, 7.822, 22.178], [2.972, 0.876, 19.871], [7.126, 9.572, 21.691], [6.993, 5.954, 19.601], [4.41, 6.072, 21.876], [9.989, 4.324, 23.697], [5.729, 7.921, 16.953], [1.93, 7.823, 23.642], [6.431, 1.642, 14.442], [9.657, 6.074, 21.883], [1.716, 6.147, 19.529], [7.035, 9.451, 19.628], [5.278, 9.964, 18.88], [3.296, 4.321, 22.161], [5.3, 0.337, 16.314], [5.458, 2.36, 18.423], [1.883, 2.573, 21.678], [5.81, 7.606, 19.681], [1.93, 4.317, 23.635], [4.3, 8.003, 18.396], [3.298, 0.82, 22.161], [8.544, 4.322, 22.176], [9.99, 0.822, 23.696], [9.659, 2.574, 21.883], [0.635, 9.568, 23.268], [0.507, 7.928, 19.719], [8.547, 0.822, 22.173], [1.93, 0.818, 23.632], [6.736, 6.671, 14.705], [9.569, 7.823, 18.216], [1.88, 6.077, 21.682], [9.988, 7.818, 23.7], [7.132, 2.576, 21.689], [7.177, 8.059, 12.5], [6.866, 6.667, 16.57], [0.154, 0.955, 15.988], [10.415, 5.071, 14.16], [0.399, 9.367, 17.556], [1.762, 2.917, 15.908], [8.418, 7.833, 16.219], [0.502, 8.075, 13.203], [5.957, 5.381, 17.682], [5.143, 2.278, 13.401], [2.962, 4.77, 15.369], [3.593, 7.442, 14.904], [2.676, 0.845, 16.245], [3.349, 2.291, 13.941], [0.459, 2.781, 17.756], [8.048, 7.921, 14.374], [1.43, 6.264, 13.805], [5.132, 8.036, 13.454], [9.378, 4.645, 12.714], [10.13, 4.502, 15.841], [7.984, 0.665, 16.321], [1.327, 10.101, 16.101], [0.84, 9.168, 14.577]]}, "structure_after_r2SCAN": {"cell_angstrom": [10.5, 10.5, 29.0], "elements": "O O O O Si O O Si Si Si O O Si O O O O Si Si O O O O O Si Si O Si O O O O O Si Si Si O Si Si Si Si O O O O O O Si O O O O O O O O O O Si Si Si O O Si O O Si O O O Si O O O O O Hf O O Hf O O O O Hf O O O O O O O Hf O Hf O Hf O O Hf O O Hf Hf Hf Hf O Hf Hf O O Hf O O Hf O O O O O O Hf Hf O Hf O O O O O Hf Hf Hf O O Hf O Hf O O Hf O O O O Ti O Ti O Ho O Ti O Ti O O O O O Ti O Ho O O O Ti O", "tags": "10110100000110001001000101100101011111111000110110010101111011101001000121111222212212211111221112221112111221121212212121112112121222221221122211111111111111111111111", "positions_angstrom": [[2.668, 9.036, 9.617], [8.428, 9.501, 7.447], [1.236, 2.449, 9.619], [1.08, 3.671, 13.61], [6.46, 1.243, 5.97], [8.396, 6.493, 10.882], [7.334, 5.438, 5.687], [0.918, 10.482, 6.484], [5.293, 10.36, 8.215], [8.407, 6.592, 6.146], [3.147, 2.494, 6.053], [8.327, 3.957, 10.342], [8.209, 8.063, 11.186], [2.041, 4.934, 6.023], [6.105, 4.55, 7.937], [6.341, 0.931, 7.563], [5.275, 0.034, 9.79], [0.314, 2.493, 8.297], [7.405, 8.448, 8.142], [4.459, 8.212, 11.417], [0.814, 1.424, 7.207], [8.409, 8.034, 5.315], [5.873, 8.886, 7.754], [4.772, 5.166, 10.246], [0.693, 5.272, 6.891], [2.99, 6.197, 14.338], [5.101, 1.303, 11.949], [3.574, 0.929, 6.098], [9.287, 2.164, 8.69], [5.102, 2.673, 9.639], [3.861, 0.274, 7.574], [3.948, 6.0, 12.921], [2.281, 0.068, 5.586], [1.099, 9.251, 9.273], [2.245, 2.952, 12.745], [9.146, 5.112, 11.109], [6.796, 9.726, 14.326], [0.999, 6.447, 9.695], [8.63, 2.38, 10.169], [6.69, 0.603, 15.22], [2.986, 8.084, 10.901], [7.872, 6.982, 7.638], [10.147, 10.115, 5.536], [5.003, 0.852, 5.3], [9.476, 8.706, 12.089], [0.282, 7.92, 9.759], [0.218, 3.897, 7.556], [5.71, 1.428, 10.46], [1.725, 1.587, 12.042], [9.927, 5.966, 6.12], [1.153, 6.205, 8.119], [9.589, 7.026, 13.943], [7.592, 0.254, 5.31], [1.936, 8.535, 12.086], [3.555, 4.084, 8.064], [7.313, 1.525, 10.453], [2.44, 6.593, 10.436], [5.488, 4.026, 12.487], [0.716, 1.444, 10.799], [6.264, 4.364, 6.305], [4.271, 4.864, 11.77], [9.744, 1.926, 11.265], [0.139, 5.316, 10.464], [4.898, 4.13, 8.977], [0.56, 10.488, 10.146], [6.743, 2.852, 5.855], [3.355, 4.049, 6.438], [2.945, 3.92, 11.661], [0.94, 9.397, 7.688], [4.732, 4.597, 5.75], [8.635, 9.6, 5.837], [7.705, 8.654, 9.754], [4.231, 9.879, 21.609], [7.634, 1.155, 19.78], [8.422, 9.915, 18.126], [5.603, 4.655, 19.697], [9.635, 4.679, 17.856], [7.0, 1.133, 23.369], [1.702, 9.878, 21.403], [0.46, 2.88, 22.992], [6.999, 8.135, 23.381], [8.162, 6.374, 17.71], [6.999, 4.628, 23.375], [4.556, 4.634, 23.418], [4.076, 1.125, 17.513], [4.556, 8.127, 23.42], [4.235, 2.882, 21.604], [8.155, 7.996, 19.727], [8.335, 2.976, 17.81], [8.206, 4.67, 19.71], [2.9, 4.59, 19.754], [2.781, 9.732, 17.584], [5.704, 2.88, 22.998], [9.478, 9.879, 21.612], [4.246, 4.581, 18.194], [3.198, 6.438, 17.978], [6.947, 2.986, 19.277], [4.557, 1.132, 23.42], [6.95, 6.388, 21.42], [5.703, 9.879, 23.001], [0.418, 4.662, 19.435], [2.885, 8.242, 19.765], [9.391, 1.196, 17.41], [0.454, 6.38, 22.994], [1.521, 2.843, 19.244], [1.487, 9.931, 19.253], [0.279, 1.105, 19.192], [3.116, 8.13, 21.889], [5.699, 6.381, 23.001], [0.242, 6.476, 17.688], [2.911, 3.068, 17.657], [8.363, 8.132, 21.902], [2.848, 1.153, 19.612], [6.949, 9.881, 21.416], [6.823, 6.253, 19.331], [4.233, 6.382, 21.601], [9.812, 4.634, 23.422], [5.702, 8.31, 16.71], [1.753, 8.133, 23.367], [6.57, 1.928, 14.242], [9.479, 6.383, 21.608], [1.565, 6.447, 19.259], [6.88, 9.741, 19.358], [5.126, 10.251, 18.602], [3.119, 4.631, 21.886], [5.284, 0.646, 16.025], [5.352, 2.68, 18.094], [1.706, 2.882, 21.403], [5.642, 7.903, 19.408], [1.753, 4.627, 23.36], [4.17, 8.275, 18.074], [3.121, 1.13, 21.886], [8.367, 4.632, 21.901], [9.812, 1.131, 23.421], [9.482, 2.884, 21.608], [0.458, 9.878, 22.993], [0.366, 8.216, 19.487], [8.37, 1.131, 21.898], [1.752, 1.128, 23.357], [6.72, 6.918, 14.5], [9.434, 8.119, 17.987], [1.703, 6.386, 21.407], [9.81, 8.128, 23.425], [6.955, 2.886, 21.414], [7.1, 8.14, 12.365], [6.781, 6.995, 16.34], [0.158, 1.208, 15.783], [10.378, 5.229, 14.023], [0.28, 9.68, 17.368], [1.674, 3.105, 15.736], [8.367, 8.14, 15.986], [0.528, 8.185, 13.143], [5.789, 5.74, 17.408], [5.166, 2.467, 13.31], [2.944, 4.953, 15.348], [3.607, 7.589, 14.839], [2.65, 1.105, 15.981], [3.372, 2.538, 13.86], [0.339, 3.031, 17.546], [8.086, 8.157, 14.125], [1.43, 6.429, 13.739], [5.124, 8.24, 13.396], [9.269, 4.721, 12.673], [10.065, 4.674, 15.683], [8.002, 0.853, 16.077], [1.312, 10.336, 15.942], [0.822, 9.319, 14.479]]}, "notes_on_the_results": {"known_limit": "Where our DFT code holds a lanthanide's 4f shell in the core, it uses pslibrary's PAW files with an added f projector. That projector was set by agreement with VASP, so a repeat in VASP isn't wholly independent. "}, "run_times": ["melt and quench of 2 cells with the learned potential PET-MAD, 64 runs (167 atoms): 1,998 to 6,622 s each on 4 vCPUs (AMD EPYC, Intel Xeon).", "r²SCAN relaxation in our DFT code, 128 runs (167 atoms): 124 to 1,223 s each on 16 vCPUs (AMD EPYC, Intel Xeon).", "HSE06 single point in our DFT code, 4 runs (167 atoms): 518 to 1,206 s each on 16 vCPUs (AMD EPYC, Intel Xeon)."]}